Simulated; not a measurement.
{"formula": "Sr2MnSn2O8", "space_group": "C2/m", "property": "effective masses", "method": {"name": "r²SCAN+U without spin–orbit coupling or phonons, as the bare bands' conductivity masses, averaged over each edge's carriers at 300 K", "program": "The DFT code and BoltzTraP2 26.3.1"}, "notes": ["A carrier's mass is the harmonic mean over directions.", "The distance to the next band is the least at one k-point, among the states within 0.1 eV of the edge.", "The masses are averaged over magnetic domains.", "The moments are held in their order, which a real crystal may have lost at 300 K. Another order, even of nearly the same energy, can halve or double a heavy mass.", "Values are capped at 50 mₑ. A heavier mass is only rough, and the interpolation's noise can make it far too light.", "These masses can depend strongly on the U, and with the same U two codes differed by a quarter in one of our tests. Real carriers in such a crystal may hop as small polarons, which are left out.", "The remaining notes are on the crystal's structure and ground state.", "In our tests on oxides, the gap in r²SCAN with a U missed measured ones by 0.5 eV on average, and was about as often too wide as too narrow.", "r²SCAN+U can choose the wrong magnetic order, or give one to a crystal that really has none."], "caution": "Some of these results are doubtful; see the notes after them.", "values": {"electron_mass_mₑ": 8.5, "electron_masses_by_direction_mₑ": {"at 30° from the normal to the ab plane": 5.1, "along b": 13, "at 10° from [10−1]": 13}, "electron_density_of_states_mass_mₑ": 6.0, "effective_density_of_conduction_states_at_300_K_per_cm3": 3.7e+20, "distance_to_the_next_conduction_band_of_its_spin_eV": 0.17, "hole_mass_mₑ": 3.7, "hole_masses_by_direction_mₑ": {"along a": 1.8, "along b": 3.8, "normal to the ab plane": "over 50"}, "hole_density_of_states_mass_mₑ": 5.9, "effective_density_of_valence_states_at_300_K_per_cm3": 3.6e+20, "distance_to_the_next_valence_band_of_its_spin_eV": 0.06}, "structure": {"cell": {"a": 11.774, "b": 6.432, "c": 5.103, "beta": 109.74}, "sites": [["Sr", "4i", 0.2796, 0, 0.8483], ["Mn", "2a", 0, 0, 0], ["Sn", "4h", 0, 0.2589, 0.5], ["O", "4i", 0.094, 0, 0.3918], ["O", "4i", 0.3873, 0, 0.5127], ["O", "8j", 0.0976, 0.2068, 0.9085]], "relaxed_in": "r²SCAN+U (U = 1.7 eV on Mn)", "starting_structure": "a calculated one from the Open Quantum Materials Database"}, "ground_state": {"method": "r²SCAN+U", "program": "dft", "energy_above_hull_meV_per_atom": 26, "magnetic_order": "antiferromagnetic"}, "notes_on_the_results": {"notes": ["Holes: 1.82 mₑ along a, 3.80 along b and 140 normal to the ab plane, with a harmonic mean of 3.66. Their density-of-states mass, with all bands and valleys, is 5.90 mₑ. At the edge's own wavevector, the next band of its spin lies 0.21 eV lower. Among the states within 0.1 eV of the edge, that vertical distance falls to about 0.06 eV.", "The magnetic cell is twice as large as the crystal's primitive cell. That folds the bands, so the next band can be the same one, brought from another wavevector."], "on_the_method": {"known_error": "We have no test on magnets or on bands as narrow as its electrons' and holes', whose masses depend strongly on the functional and the U, and whose real carriers often hop as small polarons."}}, "run_times": {"this_property": ["r²SCAN+U single point with band energies, 4 runs (26 atoms, 112 k-points, spin-polarised): from 38 s (bands at 82 k-points) to 1.8 min (bands at 320 k-points) on 16 vCPUs (AMD EPYC), summing to 5.7 min.", "BoltzTraP2, band interpolation and Boltzmann transport (26 atoms, 20 bands, 338 irreducible k-points): 6 s on 4 vCPUs (AMD EPYC).", "Together these used 92 vCPU-minutes."]}}